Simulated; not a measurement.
{"formula": "GaTe", "space_group": "P-6m2", "property": "orbital make-up of the electronic states", "method": {"name": "r²SCAN+rVV10, with Löwdin's projections of the states", "program": "our DFT code", "known_error": "In our tests on 61 crystals, our DFT code and VASP agreed within 0.05 eV on a centre and 1 point on a share nine times in ten, but another choice of orbitals often changes a share by 10 to 60% of itself, and typically moves a centre by 0.1 eV, or by 0.3 for an early metal's d and 0.7 for a metal's p."}, "notes": ["Our DFT code projects the states on free atoms' orbitals, made orthogonal by Löwdin's method, and our own script averages over energy, so counts and shares are approximate.", "A shell's centre is the mean energy of the middle 80% of its filled states, over all its element's atoms, and its marks are the means around their 10% and 90% points. Its count includes its share of the bonds, so a formally empty shell has one too.", "Energies are from the valence-band top, and states are counted down to −17 eV. A shell may have gaps between its marks, so its centre is a mean and needn't be a level. Weight in a distant band can pull a mark far out, and the centre too.", "The shares of the highest filled and the lowest empty state are means over any states that are degenerate with them. Those within 0.3 eV can differ, since a flatter band nearby can outweigh that state.", "The rest of the states lies in shells that aren't named, such as most elements' outer s, or in no orbital, as between the atoms.", "These states are calculated without spin–orbit coupling, which would split Te 5p.", "The remaining notes are on the crystal's structure and ground state.", "Without spin–orbit coupling, a narrow gap in r²SCAN+rVV10 of a compound of Sb, Te, Hg or Tl can be too wide as well as too narrow."], "structure": {"cell": {"a": 4.071, "c": 16.916}, "sites": [["Ga", "2g", 0, 0, 0.0717], ["Ga", "2h", "1/3", "2/3", 0.4283], ["Te", "2g", 0, 0, 0.354], ["Te", "2i", "2/3", "1/3", 0.1461]], "relaxed_in": "r²SCAN+rVV10", "starting_structure": "a calculated one from the Alexandria database"}, "values": {"filled_shells": {"Ga 4s": {"electrons_per_atom": 1.2, "centre_eV": -7.11, "lower_mark_eV": -11.7, "upper_mark_eV": -3.6}, "Ga 4p": {"electrons_per_atom": 1.9, "centre_eV": null, "lower_mark_eV": null, "upper_mark_eV": -1.8}, "Te 5s": {"electrons_per_atom": 1.7, "centre_eV": -11.59, "lower_mark_eV": -12.8, "upper_mark_eV": -6.7}, "Te 5p": {"electrons_per_atom": 4.2, "centre_eV": -3.16, "lower_mark_eV": -6.3, "upper_mark_eV": -1.6}}, "shares_within_0.3_eV_of_the_valence_band_top_percent": {"Te 5p": 71, "Ga 4p": 19, "Ga 4s": 6, "Te 5s": 2, "the rest": 2}, "shares_within_0.3_eV_of_the_conduction_band_bottom_percent": {"Ga 4s": 40, "Te 5p": 38, "Ga 4p": 10, "Te 5s": 4, "the rest": 8}, "shares_of_the_highest_filled_state_percent": {"Te 5p": 75, "Ga 4p": 17, "Ga 4s": 5, "Te 5s": 1, "the rest": 2}, "shares_of_the_lowest_empty_state_percent": {"Ga 4s": 42, "Te 5p": 37, "Ga 4p": 8, "Te 5s": 4, "the rest": 8}}, "ground_state": {"method": "r²SCAN+rVV10", "program": "our DFT code", "energy_above_hull_meV_per_atom": 0, "magnetic_order": "none"}, "notes_on_the_results": {"notes": ["Part of Ga 4p lies far down, among the s bands, which pull its lower mark down to −11.9 eV, and can pull its centre too, which comes out at −4.56 eV, so neither is given as a value."]}, "run_times": {"this_property": ["Our DFT code, r²SCAN+rVV10 single point with density of states (8 atoms, 192 k-points, 1,024-point k-mesh for the density of states): 22 s on 16 vCPUs (AMD EPYC)."]}}